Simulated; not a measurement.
{"formula": "Mn3Sc3Se8", "space_group": "R-3m", "property": "magnetic ground state among collinear orders", "method": {"name": "r²SCAN", "program": "dft", "known_error": "On insulators without a U in our tests, it told rightly whether a magnet has a net moment or is an antiferromagnet in 124 of 135, missed measured ordered moments by 0.4 μB on average, and gave an order to 9 of 22 that really have none. Its competing phases and elements may have used any of our builds. Put on one zero, their energies agreed within 0.13 meV per atom in nine of ten, but about one magnetic run in fifty ended in another state."}, "notes": ["The moments are spins alone, and a site's is that within a sphere whose radius is about 0.4 of its atom's shortest bond.", "A label such as Mn1 counts that element's sites, in the structure's order."], "caution": "Some of these results are doubtful; see the notes after them.", "structure": {"cell": {"a": 7.813, "c": 19.075}, "sites": [["Mn", "3a", 0, 0, 0], ["Mn", "6c", 0, 0, 0.3751], ["Sc", "9d", 0.5, 0, 0.5], ["Se", "6c", 0, 0, 0.2438], ["Se", "18h", 0.1563, 0.8437, 0.0834]], "relaxed_in": "r²SCAN", "starting_structure": "a calculated one from the Alexandria database"}, "values": {"magnetic_order": "antiferromagnetic", "kind_of_order_is_decided_in_this_method": true, "net_moment_μB_per_formula_unit": 0.0, "site_moments_μB": {"Mn1": [4.0, -4.0], "Mn2": [4.24, -4.24], "Se2": [0.04, -0.04, 0.0]}, "list_of_orders": [{"order": "parallel spins", "energy_meV_per_magnetic_atom": 0}, {"order": "spins opposed in half of the Mn1–Mn2 pairs at 4.58 Å, all of the Mn2–Mn2 pairs at 4.77 Å and all at 4.79 Å", "energy_meV_per_magnetic_atom": 7.9}, {"order": "spins opposed in none of the Mn1–Mn2 pairs at 4.58 Å, half of the Mn2–Mn2 pairs at 4.77 Å and none at 4.79 Å", "energy_meV_per_magnetic_atom": 8.1}, {"order": "the ground state's order (spins opposed in 1/3 of the Mn1–Mn2 pairs at 4.58 Å, all of the Mn2–Mn2 pairs at 4.77 Å and 2/3 at 4.79 Å)", "energy_meV_per_magnetic_atom": 10.7}, {"order": "spins opposed in all of the Mn1–Mn2 pairs at 4.58 Å, none of the Mn2–Mn2 pairs at 4.77 Å and none at 4.79 Å", "energy_meV_per_magnetic_atom": 26}]}, "ground_state": {"method": "r²SCAN", "program": "dft", "energy_above_hull_meV_per_atom": 24}, "notes_on_the_results": {"notes": ["By their coarse meshes of k-points, the list's energies can be several meV off.", "Spins are opposed in 1/3 of the Mn1–Mn2 pairs at 4.58 Å and in all of the Mn2–Mn2 pairs at 4.77 Å. The spins form (101) layers 1.6 to 2.4 Å apart, three up and three down.", "This is the lowest state found from 12 collinear starts. The list's distances and energies, per Mn, are from rougher runs with fewer k-points, on the structure relaxed from parallel spins. With the two compared states relaxed and with the full k-points, this state lies 6.9 meV per Mn below parallel spins. The list leaves out further states, from +11.6 up.", "In its magnetic order, a distortion strains the crystal by up to 2.1% and shifts atoms by up to 0.09 Å, which is averaged out in the structure that is given. Before that averaging, Mn1 has 6 Se (4 at 2.58 and 2 at 2.79 Å); Mn2 has 4 Se (1 at 2.50, 1 at 2.51 and 2 at 2.54 Å).", "Calculated moments can open a gap as narrow as this crystal's in one that is really a metal, as r²SCAN's do in TaSe₂, though a real gap may also be wider."]}}